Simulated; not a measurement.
{"formula": "BiCrO3", "space_group": "R3c", "property": "refractive index and optical absorption", "method": {"name": "r²SCAN+U by independent particles, moved to HSE06's gap, without excitons, local fields, phonons or spin–orbit coupling", "program": "our DFT code", "known_error": "We have no test on magnets, and in our tests on 54 other crystals with direct gaps over 1.2 eV, it missed the refractive index measured below the gap by 3% on average."}, "notes": ["In a magnet one shift for all transitions is crude, and those within an ion's own shell, which colour many such crystals, are missing. If p, d or f levels of Bi form a band edge, spin–orbit coupling mixes them, which can brighten a weak or forbidden transition, though not one that parity forbids.", "Spin–orbit coupling, which is left out, narrows the band gap by an estimated 0.37 eV, and may move the onsets by as much. A solar cell's efficiency could be far from this one.", "The onsets share the error of HSE06's gap. In our tests on 44 magnetic insulators of 3d metals, HSE06 missed the measured gap, mostly an edge of absorption, by 0.7 eV on average, and was usually too wide.", "Coordinates of k are in the reciprocal axes of the conventional cell.", "The remaining notes are on the crystal's structure and ground state.", "In our tests on oxides, the gap in r²SCAN with a U missed measured ones by 0.5 eV on average, and was about as often too wide as too narrow.", "With spin–orbit coupling a gap in r²SCAN+U is usually too narrow, so it needn't be nearer the real one than the gap without.", "r²SCAN+U can choose the wrong magnetic order, or give one to a crystal that really has none."], "structure": {"cell": {"a": 5.522, "c": 13.591}, "sites": [["Bi", "6a", 0, 0, 0], ["Cr", "6a", 0, 0, 0.222], ["O", "18b", 0.1093, 0.3501, 0.295]], "relaxed_in": "r²SCAN+U (U = 1 eV on Cr)", "starting_structure": "a calculated one from the Alexandria database"}, "values": {"refractive_index_at_long_wavelengths": 2.45, "electronic_permittivity": 6.01, "refractive_index_at_589_nm": 2.55, "refractive_index_at_589_nm_by_polarisation": {"across c": 2.57, "along c": 2.51}, "birefringence_at_long_wavelengths": 0.046, "birefringence_at_589_nm": 0.056, "abbe_number": 20, "onset_of_direct_absorption_at_1_per_μm_eV": 3.84, "onset_above_band_gap_eV": 0.39, "onset_of_direct_absorption_at_10_per_μm_eV": 4.09, "direct_absorption_at_589_nm_per_μm": 0, "efficiency_of_an_ideal_solar_cell_0.5_μm_thick_by_direct_absorption_percent": 0.2}, "ground_state": {"method": "r²SCAN+U", "program": "our DFT code", "energy_above_hull_meV_per_atom": 18, "magnetic_order": "antiferromagnetic"}, "repeats": [{"of": "an absorption spectrum", "report": ["Optical spectrum by independent particles, in VASP with r²SCAN+U, on the structure that r²SCAN+U relaxed in our DFT code, without excitons, local fields, phonons or spin–orbit coupling. It takes from our DFT code what the highest bands add to ε₁. VASP's own direct gap at our DFT code's k-point is 2.76 eV, against 2.79 in our DFT code. VASP's spectrum is moved to the first run's gaps in HSE06, which weren't repeated here.", "It gives: Kane energy of the transition across the least direct gap, 0.07 eV; photon energy at which absorption reaches 1 per μm, 3.92 eV; height of the onset of absorption above the band gap, 0.47 eV; absorption coefficient at 589 nm, 0.00 per μm; spread of the onset of absorption between polarisations, 0.05 eV; refractive index at 589 nm, 2.54; birefringence at 589 nm, 0.055; electronic permittivity by independent particles, 5.97; Abbe number, 20.8; long-wave birefringence by independent particles, 0.045; limiting solar efficiency of a film 500 nm thick, 0.1%."]}], "notes_on_the_results": {"notes": ["Every transition is moved up by 0.98 eV, which makes the least direct gap 3.77 eV, as in HSE06. The band gap in HSE06 is 3.45 eV, and without phonons nothing is absorbed between the two.", "The transition across r²SCAN+U's least direct gap, at the zone-boundary point k = (0, 0.5, 1), is weak: its Kane energy 2|p|²/m is 0.07 eV, as a mean over polarisations (0.10 across c and 0.02 along c). The first transition at that point whose mean Kane energy is 1 eV or more lies 0.66 eV higher.", "The polarisations' onsets lie close together: their spread, from where one reaches 1 per μm to where all do, is 0.04 eV.", "Up to 11 eV, the mean ε₂, smoothed by 0.1 eV, has a peak of 12 at 6.9 eV."]}, "run_times": {"this_property": ["Our DFT code, HSE06 single point with band energies (10 atoms, 4×4×4 k-mesh, bands at 2 k-points, spin-polarised): 33 s on 16 vCPUs (AMD EPYC).", "Our DFT code, r²SCAN+U single point with independent-particle optics (10 atoms, 7×7×7 k-mesh, 85 bands, k·p interpolation between the k-points, spin-polarised): 1.8 min on 4 vCPUs (AMD EPYC).", "Our DFT code, r²SCAN+U single point with independent-particle optics (10 atoms, 7×7×7 k-mesh, 1 k-point for the optics, 26 empty bands, spin-polarised): 76 s on 4 vCPUs (AMD EPYC).", "Together these used 21 vCPU-minutes."]}}